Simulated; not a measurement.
{"formula": "Sc4Co3Au", "space_group": "P4/mmm", "property": "altermagnetism and spin splitting", "method": {"name": "r²SCAN", "program": "dft", "known_error": "Its classing of a given order agreed with a second analysis for all 137 antiferromagnets in our tests, so it is as sure as the calculated order and structure."}, "notes": ["The values leave out spin–orbit coupling.", "The remaining notes are on the crystal's structure and ground state.", "r²SCAN puts the magnetic metals Cr, Fe and Co too low in energy beside many of their compounds, so one that has been made can seem unstable, most of all where that element is among its competing phases.", "r²SCAN can give a metal moments that are too large, or that the real one lacks, and can choose the wrong order."], "caution": "The crystal's structure or ground state is in some doubt; see the notes after the results.", "structure": {"cell": {"a": 3.179, "c": 13.097}, "sites": [["Sc", "2g", 0, 0, 0.1189], ["Sc", "2g", 0, 0, 0.3569], ["Co", "1c", 0.5, 0.5, 0], ["Co", "2h", 0.5, 0.5, 0.2434], ["Au", "1d", 0.5, 0.5, 0.5]], "relaxed_in": "r²SCAN", "starting_structure": "a guess, made by putting other elements into another crystal's structure, and relaxing or resizing it with learned potentials"}, "values": {"is_altermagnet": false, "largest_spin_moment_within_a_sphere_μB": 1.31}, "ground_state": {"method": "r²SCAN", "program": "dft", "energy_above_hull_meV_per_atom": 2, "magnetic_order": "antiferromagnetic", "kind_of_order_is_decided_in_this_method": false}, "notes_on_the_results": {"notes": ["In the calculated order, spins are parallel out to 6.38 Å, and opposed in all of the Co2–Co2 pairs at 6.72 Å and in none of the Co1–Co1 pairs at 7.11 Å. An element's sites are numbered as they come in the structure. The real crystal's pattern can be another.", "It isn't an altermagnet, since a translation takes one spin's atoms to the other's, which makes the two spins' bands the same at every k-point. None of the orders that were searched is one.", "The remaining notes are on the crystal's structure and ground state.", "The magnetic order is undecided, since the lowest states are too close to rank with confidence.", "Against the structure on which the magnetic orders were first compared, the lowest one's relaxation strains the crystal by up to 1.9%."]}}